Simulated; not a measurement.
{"formula": "CaCuSi2", "space_group": "Cmcm", "property": "electric field gradients and quadrupole couplings", "method": {"name": "r²SCAN", "program": "dft", "known_error": "In our tests on 74 crystals, 83 quadrupole couplings of various elements lay typically 10% from the measured ones, and within 25% four times in five, though small ones can be far off."}, "notes": ["The gradients are for atoms at rest. Vzz is the tensor's principal value of largest size. A coupling is the size of eQVzz/h, for the isotope's tabulated quadrupole moment Q (Stone, IAEA, INDC(NDS)-0833, 2021). A site's number counts its element's sites in the structure's order."], "caution": "Some of these results are doubtful; see the notes after them.", "values": {"sites": {"Ca": {"Vzz_1e21_V_per_m2": 1.15, "asymmetry": 0.93, "isotope": "43Ca", "quadrupole_coupling_size_MHz": 1.14, "highest_NQR_line_MHz": 0.221}, "Cu": {"Vzz_1e21_V_per_m2": -2.45, "asymmetry": 0.44, "Vzz_axis": "along b (towards a neighbouring Si)", "isotope": "63Cu", "quadrupole_coupling_size_MHz": 13.0, "highest_NQR_line_MHz": 6.72}, "Si1": {"Vzz_1e21_V_per_m2": -1.92, "asymmetry": 0.62}, "Si2": {"Vzz_1e21_V_per_m2": -4.92, "asymmetry": 0.38}}}, "structure": {"cell": {"a": 4.106, "b": 17.456, "c": 3.899}, "sites": [["Ca", "4c", 0, 0.1057, 0.25], ["Cu", "4c", 0, 0.3281, 0.25], ["Si", "4c", 0, 0.4623, 0.25], ["Si", "4c", 0, 0.7512, 0.25]], "relaxed_in": "r²SCAN", "starting_structure": "a calculated one from the Open Quantum Materials Database"}, "ground_state": {"method": "r²SCAN", "program": "dft", "energy_above_hull_meV_per_atom": 39, "magnetic_order": "none"}, "notes_on_the_results": {"notes": ["At Cu, a coarser mesh of k-points changes the gradient by 7%.", "By Löwdin's projections, Cu's d orbitals hold 9.67 electrons, and dxy + dx²−y² − (dxz + dyz)/2 − dz² is −0.01, with z along the axis of Vzz. These counts move charge from anions to cations, so they compare only between sites with like neighbours, and to about 0.03 electron. A positive imbalance makes Vzz more positive, but uneven p orbitals, which aren't counted, often outweigh it.", "At Ca, Si1 and Si2, a coarser mesh of k-points may change the gradient by up to a quarter, or by 0.04 × 10²¹ V/m² where it is small.", "Where the asymmetry is near 1, Vzz's sign and axis say little."]}, "run_times": {"this_property": ["r²SCAN single point with electric field gradients, 2 runs (8 atoms): 9 s (1,404 k-points) and 13 s (2,880 k-points) on 16 vCPUs (AMD EPYC).", "r²SCAN single point (8 atoms, 630 k-points): 25 s on 4 vCPUs (AMD EPYC).", "Together these used 7.5 vCPU-minutes."]}}